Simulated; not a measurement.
{"formula": "Ba2CaPbSe4", "space_group": "P2/m", "property": "spin–orbit splittings at the band edges", "method": {"name": "r²SCAN with spin–orbit coupling", "program": "dft", "known_error": "In our tests on 11 semiconductors with no atom heavier than tellurium, r²SCAN's split-off energies were typically 5% under the measured ones (in Carrier and Wei, arXiv:cond-mat/0403409), while its gaps are usually too narrow, and its spin splittings have had only one test against measurement (Sakano et al., arXiv:1205.3005)."}, "notes": ["The bands, and so the gap, were made self-consistent with spin–orbit coupling, with no atom moved.", "The crystal has an inversion, which with time reversal keeps every level twofold, so no band's spins are split.", "The ground state's gap with the coupling is from another run, whose band edges were sought in another way.", "Coordinates of k are in the reciprocal axes of the conventional cell.", "The remaining notes are on the crystal's structure and ground state.", "The gap in r²SCAN+rVV10 is typically 20 to 30% too narrow, by our tests.", "With spin–orbit coupling a gap in r²SCAN+rVV10 is usually too narrow, so it needn't be nearer the real one than the gap without."], "values": {"r²SCAN_gap_without_the_coupling_eV": 2.28, "r²SCAN_gap_with_the_coupling_eV": 2.14, "valence_top_at": "zone-boundary point k = (0, 0, 0.5)", "conduction_bottom_at": "zone-boundary point k = (0.5, 0, 0)", "valence_spin_splitting_meV": 0, "valence_spin_splitting_coefficient_α_eV_Å": 0, "conduction_spin_splitting_meV": 0, "conduction_spin_splitting_coefficient_α_eV_Å": 0}, "structure": {"cell": {"a": 7.716, "b": 4.467, "c": 7.774, "beta": 109.41}, "sites": [["Ba", "1a", 0, 0, 0], ["Ba", "1f", 0, 0.5, 0.5], ["Ca", "1e", 0.5, 0.5, 0], ["Pb", "1g", 0.5, 0, 0.5], ["Se", "2m", 0.2725, 0, 0.7634], ["Se", "2n", 0.2689, 0.5, 0.2498]], "relaxed_in": "r²SCAN+rVV10", "starting_structure": "a calculated one from the Alexandria database"}, "ground_state": {"method": "r²SCAN+rVV10", "program": "dft", "energy_above_hull_meV_per_atom": 33, "magnetic_order": "none"}, "notes_on_the_results": {"notes": ["Without the coupling, neither edge is a threefold level that lies clear of the other bands, so no split-off energy is given."]}, "run_times": {"this_property": ["r²SCAN single point, 2 runs (8 atoms): 8 s (36 k-points) and 16 s (144 k-points) on 4 vCPUs (Intel Xeon).", "r²SCAN single point with band energies, 2 runs (8 atoms, 36 k-points): 22 s (bands at 95 k-points) and 26 s (bands at 67 k-points) on 4 vCPUs (Intel Xeon).", "r²SCAN+SOC single point with band energies (8 atoms, 36 k-points, with a search for the band edges over many further k-points): 9 s on 16 vCPUs (Intel Xeon).", "Together these used 7.2 vCPU-minutes."]}}